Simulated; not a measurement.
{"formula": "V5Se8", "space_group": "C2/m", "property": "orbital make-up of the electronic states", "method": {"name": "r²SCAN, with Löwdin's projections of the states", "program": "our DFT code", "known_error": "In our tests on 61 crystals, our DFT code and VASP agreed within 0.05 eV on a centre and 1 point on a share nine times in ten, but another choice of orbitals often changes a share by 10 to 60% of itself, and typically moves a centre by 0.1 eV, or by 0.3 for an early metal's d and 0.7 for a metal's p."}, "notes": ["Our DFT code projects the states on free atoms' orbitals, made orthogonal by Löwdin's method, and our own script averages over energy, so counts and shares are approximate.", "A shell's centre is the mean energy of the middle 80% of its filled states, over all its element's atoms, and its marks are the means around their 10% and 90% points. Its count includes its share of the bonds, so a formally empty shell has one too.", "Energies are from the Fermi level, and states are counted down to −17 eV. A shell may have gaps between its marks, so its centre is a mean and needn't be a level. Weight in a distant band can pull a mark far out, and the centre too.", "Densities of states are of both spins, and are converged to about 5%, except beside narrow peaks and in dips. Those at the Fermi level are averaged over about 0.1 eV, so beside a steep edge they take in its tail.", "The rest of the states lies in shells that aren't named, such as most elements' outer s, or in no orbital, as between the atoms. Most metals' empty p shells aren't projected on, so their neighbours' counts and shares take in part of that weight.", "These states are calculated without spin–orbit coupling, which would split Se 4p.", "The remaining notes are on the crystal's structure and ground state.", "r²SCAN can give a metal moments that are too large, or that the real one lacks, and can choose the wrong order.", "r²SCAN's large moments on V made several metals' volumes over 5% too large in our tests."], "caution": "The crystal's structure or ground state is in some doubt; see the notes after the results.", "values": {"filled_shells": {"V 3d": {"electrons_per_atom": 3.7, "centre_eV": -2.14, "lower_mark_eV": -5.1, "upper_mark_eV": -0.6}, "Se 4p": {"electrons_per_atom": 4.5, "centre_eV": -3.33, "lower_mark_eV": -5.2, "upper_mark_eV": -1.5}}, "states_at_the_fermi_level_per_eV_per_atom": 0.06, "mean_states_per_eV_per_atom_in_ranges_from_the_fermi_level": {"−1.5 to 0 eV": 0.59, "−0.3 to 0 eV": 0.17, "0 to 0.3 eV": 0.51, "0 to 1.5 eV": 0.57}, "shares_at_the_fermi_level_percent": {"V 3d": 80, "Se 4p": 18, "the rest": 2}, "states_at_the_fermi_level_per_eV_per_atom_of_its_element": {"V 3d": 0.13, "Se 4p": 0.017}}, "structure": {"cell": {"a": 11.834, "b": 7.285, "c": 8.411, "beta": 133.39}, "sites": [["V", "2a", 0, 0, 0], ["V", "4h", 0, 0.2844, 0.5], ["V", "4i", 0.2834, 0, 0.0444], ["Se", "4i", 0.0108, 0, 0.317], ["Se", "4i", 0.4362, 0, 0.6554], ["Se", "8j", 0.2096, 0.2473, 0.1675]], "relaxed_in": "r²SCAN", "starting_structure": "a calculated one from the Materials Project"}, "ground_state": {"method": "r²SCAN", "program": "our DFT code", "energy_above_hull_meV_per_atom": 0, "magnetic_order": "ferromagnetic"}, "notes_on_the_results": {"notes": ["Within 1.5 eV of the Fermi level the density of states, per eV and atom and averaged over about 0.1 eV, is highest (0.96) at −0.95 eV. Within 1.5 eV of the Fermi level it is lowest (0.055) at −0.05 eV.", "The remaining notes are on the crystal's structure and ground state.", "The ground state's bands, in r²SCAN, touch or overlap only slightly, and that functional can close a real gap."]}, "run_times": {"this_property": ["Our DFT code, r²SCAN single point with density of states (13 atoms, 7×7×7 k-mesh, 12×12×12 k-mesh for the density of states, spin-polarised): 2.6 min on 16 vCPUs (AMD EPYC)."]}}